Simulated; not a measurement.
{"formula": "ZrRu3C", "space_group": "Pm-3m", "property": "Seebeck coefficient against doping and temperature", "of": {"carriers": "electrons"}, "method": {"name": "Boltzmann equation at a constant relaxation time, on r²SCAN's bands with spin–orbit coupling", "program": "The DFT code and BoltzTraP2 26.3.1", "known_error": "In our tests on six undoped semimetals at 300 K, it had the wrong sign in four, and missed the measured coefficients by 9 to 177 μV/K. In later tests with the DFT code on ScAs and WSi₂, whose bands overlap by over 1 eV, it had the right signs, and missed their small coefficients by up to 7 μV/K. Our only test on a doped crystal whose bands overlap by over 0.1 eV in r²SCAN was Cu₃SbSe₄, which is really a semiconductor, and there it missed measured coefficients by up to 340 μV/K."}, "notes": ["Each mass is that of one parabolic band with as many electrons and the same conductivity or Seebeck coefficient. Those are of the electrons alone, and count the undoped crystal's own among them.", "While one sign of carrier conducts, the coefficient depends on how the relaxation time changes with energy, and not on its length. The second set of values has scattering in proportion to the density of states, which in doped crystals missed measurements by more, nearly always falling short, and sometimes had the wrong sign. Among undoped semimetals it had the measured sign in CoSi, NbP, NbAs, TaAs and ScAs, but on r²SCAN's bands not in Fe₂VAl.", "Doping only moves the Fermi level in the static crystal's bands, which is crude at 10²¹ per cm³. Phonon drag and polarons are left out, and whether the crystal can be so doped or so heated isn't calculated."], "caution": "Some of these results are doubtful; see the notes after them.", "structure": {"cell": {"a": 4.072}, "sites": [["Zr", "1a", 0, 0, 0], ["Ru", "3c", 0, 0.5, 0.5], ["C", "1b", 0.5, 0.5, 0.5]], "relaxed_in": "r²SCAN", "starting_structure": "a calculated one from the Materials Project"}, "values": {"net_doping_per_cm3": [1e+18, 1e+19, 1e+20, 1e+21], "seebeck_coefficient_microvolt_per_K": {"300 K": [0, 0, 0, 0], "600 K": [1, 1, 1, 1], "900 K": [2, 2, 2, 2]}, "seebeck_coefficient_with_scattering_by_density_of_states_microvolt_per_K": {"300 K": [2, 2, 2, 3], "600 K": [4, 4, 4, 6], "900 K": [6, 6, 6, 9]}, "conductivity_over_relaxation_time_1e18_per_ohm_m_s": {"300 K": [350, 350, 350, 350], "600 K": [360, 360, 360, 350], "900 K": [360, 360, 360, 350]}, "undoped_seebeck_coefficient_microvolt_per_K": {"300 K": 0, "600 K": 1, "900 K": 2}, "undoped_seebeck_coefficient_with_scattering_by_density_of_states_microvolt_per_K": {"300 K": 2, "600 K": 4, "900 K": 6}, "undoped_conductivity_over_relaxation_time_1e18_per_ohm_m_s": {"300 K": 350, "600 K": 360, "900 K": 360}, "undoped_carriers_of_each_sign_per_cm3": {"300 K": 4.4e+21, "600 K": 4.5e+21, "900 K": 4.6e+21}, "fermi_level_above_the_conduction_band_bottom_eV": {"300 K": [0.77, 0.77, 0.77, 0.82], "600 K": [0.77, 0.77, 0.77, 0.81], "900 K": [0.76, 0.77, 0.77, 0.81]}, "conductivity_mass_in_electron_masses": {"300 K": [0.7, 0.7, 0.7, 0.73], "600 K": [0.71, 0.71, 0.71, 0.75], "900 K": [0.73, 0.73, 0.73, 0.77]}, "seebeck_mass_in_electron_masses": {"300 K": [0.99, 0.99, 0.99, 0.99], "600 K": [0.99, 0.99, 0.99, 0.98], "900 K": [0.97, 0.97, 0.97, 0.96]}, "overlap_of_these_bands_eV": 1.77}, "ground_state": {"method": "r²SCAN", "program": "dft", "energy_above_hull_meV_per_atom": 30, "magnetic_order": "none"}, "notes_on_the_results": {"notes": ["The undoped crystal's own electrons and holes change the coefficient by 10 μV/K or more up to 10²¹ per cm³ at 300 K, up to 10²¹ at 600 K and up to 10²¹ at 900 K, and the second set's often at heavier doping and lower temperature too. Those values, of which some even have their sign reversed, hang on the overlap, and on giving electrons and holes the same relaxation time. r²SCAN can close a real gap. HSE06 gives these bands no gap.", "The bands have an overlap of 1.77 eV, against an overlap of 1.79 eV without spin–orbit coupling. A narrow gap or an overlap can change much with the method, and these results with it.", "Within 0.3 eV of their bottom, the conduction bands have minima at a point near k = (0.5, 0.42, 0) (12 valleys). Here k is in the reciprocal axes of the conventional cell. Valleys with a barrier of under 15 meV between them count as one.", "BoltzTraP2 interpolated the bands from 538 k-points that symmetry leaves distinct, and misses further points in and around the overlap by about 1 meV.", "If the real crystal has a gap, even HSE06 may leave it too narrow or closed, since the structure was relaxed without one, which can move the bonds that set it.", "The undoped values hang on the overlap, and the coefficient above all on the assumption that electrons and holes have the same relaxation time.", "No doping that was calculated gives the coefficient the carriers' own sign, so they have no power factor."]}, "run_times": {"this_property": ["r²SCAN+SOC single point with band energies (5 atoms, 686 k-points, bands at 35 k-points): 22 s on 4 vCPUs (AMD EPYC).", "r²SCAN+SOC single point with band energies, 3 runs (5 atoms, 686 k-points): from 7 s (bands at 79 k-points) to 24 s (bands at 239 k-points) on 16 vCPUs (AMD EPYC), summing to 43 s.", "BoltzTraP2, band interpolation and Boltzmann transport (5 atoms, 10 bands, 538 irreducible k-points): 42 s on 4 vCPUs (AMD EPYC).", "BoltzTraP2, band interpolation and search for valleys (5 atoms, 10 bands, 538 irreducible k-points): 34 s on 4 vCPUs (AMD EPYC).", "Together these used 18 vCPU-minutes."]}}